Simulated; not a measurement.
{"material": "ScRh on 3C-SiC(001)", "family": "contacts to silicon carbide", "design": {"semiconductor": "3C-SiC", "face": "(001)", "contact": "ScRh"}, "name": "ScRh on 3C-SiC(001)", "semiconductor": "3C-SiC", "semiconductor_face": "(001)", "contact": "ScRh", "contact_structure": "relaxed from COD 2310892", "contact_space_group": "Pm-3m", "spin": "none, so any magnetic order is left out", "terminating_element": null, "segregated_element": null, "method": "Periodic cells of alternating semiconductor and contact, each with two interfaces and its own orientation of the contact, which takes the strain. The learned potential PET-MAD chose each cell's endings and arrangement. Our DFT code then relaxed all but the semiconductor's middle in r²SCAN (PAW, 480 eV). A barrier joins r²SCAN's Fermi level to the bulk's HSE06 band edges through the electrostatic potential in that middle, with spin–orbit coupling in the valence edge. It and the interface energy are means of the cell's two interfaces. The interface energy is against the bulk semiconductor and the strained contact, whose strain energy is the learned potential's, at the chemical potentials given, which are in the middle of any range that is left free, and against the pure element for any added atoms. That with no reservoir has each cell at the potentials that favour it least, of those that the two crystals allow. A relaxation has settled once its forces are under 0.12 eV/Å and the next step promises under 0.03 eV, or once they are under 0.35 eV/Å and two steps have gained under 0.03 eV.", "check_against_measurements": {"summary": "This method failed its comparison with measurements on such contacts. Against 8 published barriers of cleanly laid or reacted contacts on bare 6H-SiC, it was 0.39 eV off (root mean square), and 0.18 eV too high on average. Seven more, on oxygen-covered 3C-SiC, were 0.71 eV too low. Over all 15, the difference between two contacts was 0.51 eV off, which is worse than the 0.41 eV of predicting none, and had the right sign in only 12 of 23 pairs that differ by 0.2 eV or more. Most compounds, and interface energies, are unchecked. The calculated gaps are 0.11 to 0.14 eV under the measured ones in Hara's thesis (Kyoto University). So these values are this method's, and aren't known to be a real contact's.", "properties": {}}, "notes": ["every interface is clean and at 0 K; the search lets the outer 3 to 4 Å of each crystal mix, which for a reactive metal can take up most or all of the contact, as that may be only 11 Å thick", "the search is short and can miss the lowest arrangement, and the barriers have no image lowering or band bending", "the k-mesh is shifted to leave out the zone's centre, so states at a band's very edge aren't sampled; a negative barrier means that the Fermi level lies in the band, and its size is rough", "VASP supplied the band edges' small steps from the k-mesh to the true extrema, and the spin–orbit shift"], "electron_barrier_eV": 0.74, "hole_barrier_eV": 1.48, "hse06_band_gap_eV": 2.22, "interface_energy_J_per_m2": 1.23, "interface_energy_with_no_reservoir_J_per_m2": 1.94, "values_are": "means over the cells", "cells_without_a_result": 0, "barrier_standard_error_eV": 0.2, "barrier_standard_error_is": "from these cells' scatter", "chemical_potentials_against_the_elements_eV": {"Si": -0.36, "C": -0.36, "Sc": -1.09, "Rh": -1.09}, "cells": [{"contact_face": "(100)", "contact_strains_percent": [-4.1, -4.1], "area_angstrom2": 37.9, "formula": "C36Rh20Sc16Si40", "electron_barrier_eV": 0.95, "hole_barrier_eV": 1.28, "interface_energy_J_per_m2": 1.12, "k_mesh": [4, 4, 1], "largest_force_eV_per_angstrom": 0.045, "relaxation_settled": true, "thickest_mixed_layer_angstrom": 0.0, "contact_atoms": 36, "contact_atoms_over_3.6_angstrom_from_the_semiconductors": 28, "structure_from_the_learned_potential": {"lattice_angstrom": [[6.157, 0.0, 0.0], [0.0, 6.157, 0.0], [-0.002, 3.073, 36.404]], "species": ["Sc", "Sc", "Sc", "Sc", "Rh", "Rh", "Rh", "Rh", "Si", "Si", "Si", "Si", "C", "C", "C", "C", "Si", "Si", "Si", "Si", "C", "C", "C", "C", "Si", "Si", "Si", "Si", "C", "C", "C", "C", "Si", "Si", "Si", "Si", "C", "C", "C", "C", "Si", "Si", "Si", "Si", "C", "C", "C", "C", "Si", "Si", "Si", "Si", "C", "C", "C", "C", "Si", "Si", "Si", "Si", "C", "C", "C", "C", "Si", "Si", "Si", "Si", "C", "C", "C", "C", "Si", "Si", "Si", "Si", "C", "C", "C", "C", "Si", "Si", "Si", "Si", "Rh", "Rh", "Rh", "Rh", "Sc", "Sc", "Sc", "Sc", "Rh", "Rh", "Rh", "Rh", "Sc", "Sc", "Sc", "Sc", "Rh", "Rh", "Rh", "Rh", "Sc", "Sc", "Sc", "Sc", "Rh", "Rh", "Rh", "Rh"], "cartesian_positions_angstrom": [[4.622, 3.085, -13.755], [1.543, 0.006, -13.755], [4.622, 0.006, -13.755], [1.543, 3.085, -13.755], [6.159, 1.547, -12.166], [3.081, 1.547, -12.166], [0.002, 4.626, -12.167], [3.081, 4.626, -12.167], [1.54, 1.545, -10.369], [4.618, 1.546, -10.369], [1.54, 4.624, -10.369], [4.618, 4.624, -10.369], [4.617, 6.162, -9.255], [1.538, 3.084, -9.255], [4.617, 3.084, -9.254], [1.539, 0.005, -9.255], [6.157, 6.163, -8.173], [0.0, 3.083, -8.173], [3.078, 6.163, -8.173], [3.078, 3.083, -8.172], [-0.0, 4.622, -7.084], [-0.001, 1.544, -7.082], [3.079, 4.622, -7.084], [3.078, 1.544, -7.082], [4.618, 4.62, -5.991], [1.539, 1.541, -5.99], [1.539, 4.62, -5.992], [4.618, 1.541, -5.99], [1.539, 0.001, -4.9], [1.539, 3.081, -4.9], [4.618, 0.001, -4.9], [4.618, 3.081, -4.9], [3.079, 3.079, -3.81], [3.079, 0.0, -3.81], [6.157, 3.079, -3.81], [6.157, 0.0, -3.81], [3.079, 4.618, -2.721], [3.079, 1.539, -2.721], [6.157, 4.618, -2.721], [6.157, 1.539, -2.721], [4.618, 1.539, -1.633], [4.618, 4.618, -1.633], [1.539, 1.539, -1.633], [1.539, 4.618, -1.633], [4.618, 3.079, -0.544], [4.618, 0.0, -0.544], [1.539, 3.079, -0.544], [1.539, 0.0, -0.544], [0.0, 0.0, 0.544], [0.0, 3.079, 0.544], [3.079, 0.0, 0.544], [3.079, 3.079, 0.544], [0.0, 1.539, 1.633], [0.0, 4.618, 1.633], [3.079, 1.539, 1.633], [3.079, 4.618, 1.633], [1.539, 4.618, 2.721], [1.539, 1.539, 2.721], [4.618, 4.618, 2.721], [4.618, 1.539, 2.721], [1.539, 0.0, 3.81], [1.539, 3.079, 3.81], [4.618, 0.0, 3.81], [4.618, 3.079, 3.81], [3.079, 3.076, 4.901], [3.079, -0.002, 4.9], [6.157, 3.076, 4.9], [6.157, -0.002, 4.9], [0.0, 4.615, 5.991], [6.157, 1.537, 5.991], [3.079, 1.536, 5.993], [3.079, 4.616, 5.993], [4.619, 4.613, 7.081], [1.539, 4.613, 7.081], [4.619, 1.535, 7.081], [1.54, 1.535, 7.081], [4.618, 3.074, 8.162], [1.54, 6.152, 8.162], [4.618, -0.005, 8.162], [1.54, 3.074, 8.162], [3.079, 3.074, 9.275], [3.079, -0.004, 9.275], [0.001, -0.004, 9.275], [6.158, 3.074, 9.275], [3.084, 1.532, 11.072], [0.005, 1.532, 11.072], [3.084, 4.611, 11.072], [0.005, 4.611, 11.072], [4.625, 6.149, 12.66], [1.546, 3.071, 12.66], [1.546, 6.15, 12.66], [4.625, 3.071, 12.66], [3.083, 1.533, 14.331], [3.083, 4.611, 14.331], [6.162, 1.533, 14.331], [6.162, 4.611, 14.331], [1.545, 6.152, 15.99], [1.545, 3.073, 15.99], [4.624, 6.152, 15.99], [4.624, 3.073, 15.99], [3.082, 1.534, 17.655], [3.082, 4.613, 17.655], [6.161, 1.534, 17.655], [6.161, 4.613, 17.655], [1.544, 6.154, 19.319], [1.544, 3.075, 19.319], [4.622, 6.154, 19.319], [4.622, 3.075, 19.319], [3.08, 1.537, 20.978], [3.08, 4.616, 20.978], [6.159, 1.537, 20.978], [6.159, 4.616, 20.978]]}, "structure_relaxed_in_r2scan": {"lattice_angstrom": [[6.157, 0.0, 0.0], [0.0, 6.157, 0.0], [0.003, 3.069, 36.187]], "species": ["Sc", "Sc", "Sc", "Sc", "Rh", "Rh", "Rh", "Rh", "Si", "Si", "Si", "Si", "C", "C", "C", "C", "Si", "Si", "Si", "Si", "C", "C", "C", "C", "Si", "Si", "Si", "Si", "C", "C", "C", "C", "Si", "Si", "Si", "Si", "C", "C", "C", "C", "Si", "Si", "Si", "Si", "C", "C", "C", "C", "Si", "Si", "Si", "Si", "C", "C", "C", "C", "Si", "Si", "Si", "Si", "C", "C", "C", "C", "Si", "Si", "Si", "Si", "C", "C", "C", "C", "Si", "Si", "Si", "Si", "C", "C", "C", "C", "Si", "Si", "Si", "Si", "Rh", "Rh", "Rh", "Rh", "Sc", "Sc", "Sc", "Sc", "Rh", "Rh", "Rh", "Rh", "Sc", "Sc", "Sc", "Sc", "Rh", "Rh", "Rh", "Rh", "Sc", "Sc", "Sc", "Sc", "Rh", "Rh", "Rh", "Rh"], "cartesian_positions_angstrom": [[4.619, 3.085, -13.688], [1.54, 0.006, -13.688], [4.619, 0.006, -13.688], [1.54, 3.085, -13.688], [6.158, 1.545, -12.18], [3.079, 1.545, -12.18], [0.001, 4.623, -12.18], [3.079, 4.623, -12.18], [1.54, 1.541, -10.385], [4.618, 1.541, -10.384], [1.54, 4.619, -10.384], [4.618, 4.62, -10.384], [4.618, 6.159, -9.272], [1.54, 3.08, -9.272], [4.618, 3.08, -9.272], [1.54, 0.002, -9.272], [6.158, 6.159, -8.18], [0.0, 3.08, -8.18], [3.078, 6.159, -8.18], [3.079, 3.08, -8.18], [0.0, 4.62, -7.089], [0.0, 1.541, -7.089], [3.079, 4.62, -7.089], [3.079, 1.541, -7.089], [4.618, 4.618, -5.997], [1.539, 1.54, -5.997], [1.539, 4.618, -5.997], [4.618, 1.54, -5.997], [1.539, 0.0, -4.903], [1.539, 3.079, -4.903], [4.618, 0.0, -4.903], [4.618, 3.079, -4.903], [3.079, 3.079, -3.81], [3.079, 0.0, -3.81], [6.157, 3.079, -3.81], [6.157, 0.0, -3.81], [3.079, 4.618, -2.721], [3.079, 1.539, -2.721], [6.157, 4.618, -2.721], [6.157, 1.539, -2.721], [4.618, 1.539, -1.633], [4.618, 4.618, -1.633], [1.539, 1.539, -1.633], [1.539, 4.618, -1.633], [4.618, 3.079, -0.544], [4.618, 0.0, -0.544], [1.539, 3.079, -0.544], [1.539, 0.0, -0.544], [0.0, 0.0, 0.544], [0.0, 3.079, 0.544], [3.079, 0.0, 0.544], [3.079, 3.079, 0.544], [0.0, 1.539, 1.633], [0.0, 4.618, 1.633], [3.079, 1.539, 1.633], [3.079, 4.618, 1.633], [1.539, 4.618, 2.721], [1.539, 1.539, 2.721], [4.618, 4.618, 2.721], [4.618, 1.539, 2.721], [1.539, 0.0, 3.81], [1.539, 3.079, 3.81], [4.618, 0.0, 3.81], [4.618, 3.079, 3.81], [3.078, 3.078, 4.908], [3.078, -0.0, 4.908], [6.157, 3.078, 4.909], [6.157, -0.0, 4.908], [-0.0, 4.618, 6.004], [6.157, 1.539, 6.004], [3.078, 1.539, 6.004], [3.079, 4.618, 6.004], [4.618, 4.617, 7.099], [1.539, 4.617, 7.098], [4.617, 1.539, 7.099], [1.539, 1.539, 7.098], [4.617, 3.078, 8.195], [1.538, 6.156, 8.194], [4.617, -0.001, 8.195], [1.538, 3.078, 8.195], [3.078, 3.077, 9.312], [3.078, -0.001, 9.312], [-0.001, -0.001, 9.312], [6.156, 3.077, 9.312], [3.083, 1.537, 11.113], [0.005, 1.537, 11.113], [3.083, 4.616, 11.113], [0.005, 4.616, 11.113], [4.624, 6.154, 12.635], [1.545, 3.076, 12.634], [1.545, 6.154, 12.634], [4.624, 3.076, 12.635], [3.084, 1.536, 14.313], [3.084, 4.615, 14.313], [6.163, 1.536, 14.313], [6.163, 4.615, 14.313], [1.544, 6.154, 15.93], [1.544, 3.075, 15.93], [4.623, 6.154, 15.93], [4.623, 3.075, 15.931], [3.083, 1.536, 17.578], [3.083, 4.615, 17.578], [6.162, 1.536, 17.578], [6.162, 4.615, 17.578], [1.544, 6.154, 19.221], [1.544, 3.076, 19.221], [4.622, 6.154, 19.221], [4.622, 3.076, 19.221], [3.082, 1.537, 20.834], [3.082, 4.615, 20.834], [6.161, 1.537, 20.834], [6.161, 4.615, 20.834]]}}, {"contact_face": "(110)", "contact_strains_percent": [1.7, -4.1], "area_angstrom2": 56.9, "formula": "C50Rh24Sc24Si54", "electron_barrier_eV": 0.54, "hole_barrier_eV": 1.68, "interface_energy_J_per_m2": 1.33, "rough_electron_barriers_at_the_semiconductors_upper_and_lower_faces_from_the_field_in_its_middle_eV": [0.18, 0.9], "k_mesh": [4, 4, 1], "largest_force_eV_per_angstrom": 0.072, "relaxation_settled": true, "thickest_mixed_layer_angstrom": 0.0, "contact_atoms": 48, "contact_atoms_over_3.6_angstrom_from_the_semiconductors": 32, "structure_from_the_learned_potential": {"lattice_angstrom": [[6.157, 0.0, 0.0], [0.0, 9.236, 0.0], [1.536, -4.393, 33.473]], "species": ["Rh", "Rh", "Sc", "Sc", "Sc", "Sc", "Rh", "Rh", "Sc", "Sc", "Sc", "Sc", "Rh", "Rh", "Rh", "Rh", "C", "C", "Si", "Si", "Si", "Si", "Si", "Si", "C", "C", "C", "C", "C", "C", "Si", "Si", "Si", "Si", "Si", "Si", "C", "C", "C", "C", "C", "C", "Si", "Si", "Si", "Si", "Si", "Si", "C", "C", "C", "C", "C", "C", "Si", "Si", "Si", "Si", "Si", "Si", "C", "C", "C", "C", "C", "C", "Si", "Si", "Si", "Si", "Si", "Si", "C", "C", "C", "C", "C", "C", "Si", "Si", "Si", "Si", "Si", "Si", "C", "C", "C", "C", "C", "C", "Si", "Si", "Si", "Si", "Si", "Si", "C", "C", "C", "C", "C", "C", "Si", "Si", "Si", "Si", "Si", "Si", "C", "C", "C", "C", "C", "C", "Si", "Si", "Si", "Si", "Si", "Si", "Rh", "Rh", "Sc", "Sc", "Sc", "Sc", "Rh", "Rh", "Rh", "Rh", "Sc", "Sc", "Rh", "Rh", "Sc", "Sc", "Sc", "Sc", "Sc", "Sc", "Rh", "Rh", "Rh", "Rh", "Sc", "Sc", "Sc", "Sc", "Rh", "Rh", "Rh", "Rh"], "cartesian_positions_angstrom": [[4.617, 3.072, -13.023], [1.538, 3.072, -13.023], [6.157, 0.756, -12.87], [3.078, 0.756, -12.869], [3.078, 5.387, -12.873], [6.156, 5.387, -12.872], [1.537, 7.687, -12.915], [4.616, 7.687, -12.915], [3.08, 3.078, -10.745], [0.002, 3.078, -10.745], [3.08, 7.696, -10.625], [6.159, 7.696, -10.625], [4.616, 0.638, -10.068], [1.538, 0.638, -10.068], [4.62, 5.522, -10.065], [1.541, 5.522, -10.065], [1.54, 3.084, -9.16], [4.618, 3.084, -9.16], [3.078, 0.124, -8.254], [-0.001, 0.124, -8.254], [-0.0, 6.041, -8.252], [3.078, 6.04, -8.252], [3.078, 3.083, -8.058], [-0.0, 3.083, -8.058], [3.078, 7.701, -7.219], [6.157, 7.701, -7.218], [3.078, 1.539, -7.01], [-0.0, 1.539, -7.01], [0.0, 4.626, -7.01], [3.078, 4.626, -7.01], [1.54, 7.699, -6.071], [4.618, 7.699, -6.072], [4.618, 1.527, -5.95], [1.539, 1.527, -5.95], [1.539, 4.635, -5.95], [4.618, 4.635, -5.95], [1.539, 3.081, -4.883], [1.539, 6.186, -4.912], [1.539, -0.025, -4.912], [4.618, 3.081, -4.883], [4.618, 6.186, -4.912], [4.618, -0.025, -4.912], [3.079, 0.0, -3.81], [3.079, 3.079, -3.81], [3.079, 6.157, -3.81], [6.157, 0.0, -3.81], [6.157, 3.079, -3.81], [6.157, 6.157, -3.81], [3.079, 1.539, -2.721], [3.079, 4.618, -2.721], [3.079, 7.696, -2.721], [6.157, 1.539, -2.721], [6.157, 4.618, -2.721], [6.157, 7.696, -2.721], [4.618, 7.696, -1.633], [4.618, 1.539, -1.633], [4.618, 4.618, -1.633], [1.539, 7.696, -1.633], [1.539, 1.539, -1.633], [1.539, 4.618, -1.633], [4.618, 0.0, -0.544], [4.618, 3.079, -0.544], [4.618, 6.157, -0.544], [1.539, 0.0, -0.544], [1.539, 3.079, -0.544], [1.539, 6.157, -0.544], [0.0, 6.157, 0.544], [0.0, 0.0, 0.544], [0.0, 3.079, 0.544], [3.079, 6.157, 0.544], [3.079, 0.0, 0.544], [3.079, 3.079, 0.544], [0.0, 7.696, 1.633], [0.0, 1.539, 1.633], [0.0, 4.618, 1.633], [3.079, 7.696, 1.633], [3.079, 1.539, 1.633], [3.079, 4.618, 1.633], [1.539, 4.618, 2.721], [1.539, 7.696, 2.721], [1.539, 1.539, 2.721], [4.618, 4.618, 2.721], [4.618, 7.696, 2.721], [4.618, 1.539, 2.721], [1.539, 6.157, 3.81], [1.539, 0.0, 3.81], [1.539, 3.079, 3.81], [4.618, 6.157, 3.81], [4.618, 0.0, 3.81], [4.618, 3.079, 3.81], [3.079, 3.086, 4.902], [3.079, 6.142, 4.9], [3.079, 0.001, 4.888], [6.157, 3.086, 4.902], [6.157, 6.141, 4.9], [6.157, 0.002, 4.888], [3.079, 7.685, 5.967], [0.0, 1.546, 5.976], [3.079, 1.546, 5.975], [6.157, 7.685, 5.967], [3.079, 4.615, 6.037], [0.001, 4.614, 6.037], [1.539, 7.694, 7.036], [4.618, 7.694, 7.036], [4.618, 1.543, 7.052], [1.54, 1.543, 7.052], [4.619, 4.606, 7.143], [1.54, 4.606, 7.143], [4.618, -0.007, 8.098], [1.54, 9.228, 8.098], [1.541, 3.039, 8.219], [4.62, 3.039, 8.219], [1.539, 6.184, 8.203], [4.618, 6.183, 8.203], [6.158, 9.204, 9.186], [3.08, 9.204, 9.186], [3.08, 6.48, 9.253], [0.001, 6.48, 9.253], [6.16, 2.844, 9.32], [3.081, 2.844, 9.32], [6.155, 7.893, 11.203], [3.076, 7.894, 11.203], [1.538, 1.092, 11.337], [4.617, 1.092, 11.337], [4.618, 5.472, 11.382], [1.54, 5.472, 11.382], [6.156, 3.32, 11.604], [3.078, 3.32, 11.604], [6.154, 0.96, 13.642], [3.076, 0.96, 13.642], [1.537, 7.911, 13.602], [4.616, 7.911, 13.602], [3.075, 5.617, 13.67], [6.154, 5.617, 13.67], [4.617, 3.278, 13.82], [1.538, 3.279, 13.82], [1.537, 5.624, 15.986], [1.538, 0.957, 15.982], [4.615, 5.624, 15.986], [4.616, 0.957, 15.982], [3.076, 7.913, 15.924], [3.075, 3.292, 16.036], [-0.003, 7.913, 15.924], [-0.003, 3.292, 16.036], [1.536, 3.292, 18.281], [1.537, 7.91, 18.227], [4.615, 3.293, 18.281], [4.616, 7.91, 18.227], [3.075, 5.598, 18.305], [3.075, 0.989, 18.297], [-0.004, 5.598, 18.305], [-0.004, 0.989, 18.297]]}, "structure_relaxed_in_r2scan": {"lattice_angstrom": [[6.157, 0.0, 0.0], [0.0, 9.236, 0.0], [1.537, -4.406, 33.432]], "species": ["Rh", "Rh", "Sc", "Sc", "Sc", "Sc", "Rh", "Rh", "Sc", "Sc", "Sc", "Sc", "Rh", "Rh", "Rh", "Rh", "C", "C", "Si", "Si", "Si", "Si", "Si", "Si", "C", "C", "C", "C", "C", "C", "Si", "Si", "Si", "Si", "Si", "Si", "C", "C", "C", "C", "C", "C", "Si", "Si", "Si", "Si", "Si", "Si", "C", "C", "C", "C", "C", "C", "Si", "Si", "Si", "Si", "Si", "Si", "C", "C", "C", "C", "C", "C", "Si", "Si", "Si", "Si", "Si", "Si", "C", "C", "C", "C", "C", "C", "Si", "Si", "Si", "Si", "Si", "Si", "C", "C", "C", "C", "C", "C", "Si", "Si", "Si", "Si", "Si", "Si", "C", "C", "C", "C", "C", "C", "Si", "Si", "Si", "Si", "Si", "Si", "C", "C", "C", "C", "C", "C", "Si", "Si", "Si", "Si", "Si", "Si", "Rh", "Rh", "Sc", "Sc", "Sc", "Sc", "Rh", "Rh", "Rh", "Rh", "Sc", "Sc", "Rh", "Rh", "Sc", "Sc", "Sc", "Sc", "Sc", "Sc", "Rh", "Rh", "Rh", "Rh", "Sc", "Sc", "Sc", "Sc", "Rh", "Rh", "Rh", "Rh"], "cartesian_positions_angstrom": [[4.618, 3.076, -13.002], [1.539, 3.076, -13.002], [6.157, 0.754, -12.858], [3.078, 0.754, -12.858], [3.079, 5.4, -12.861], [6.157, 5.4, -12.861], [1.539, 7.695, -12.887], [4.618, 7.695, -12.887], [3.078, 3.085, -10.725], [-0.0, 3.085, -10.725], [3.078, 7.693, -10.59], [6.157, 7.693, -10.59], [4.618, 0.67, -10.045], [1.539, 0.67, -10.045], [4.618, 5.503, -10.036], [1.539, 5.503, -10.036], [1.539, 3.071, -9.159], [4.618, 3.071, -9.159], [3.079, 0.114, -8.248], [0.0, 0.114, -8.248], [-0.0, 6.046, -8.242], [3.078, 6.046, -8.242], [3.078, 3.076, -8.068], [-0.0, 3.076, -8.068], [3.078, 7.698, -7.213], [6.157, 7.698, -7.214], [3.079, 1.534, -7.014], [0.0, 1.535, -7.014], [0.0, 4.62, -7.014], [3.078, 4.62, -7.014], [1.539, 7.698, -6.072], [4.618, 7.698, -6.072], [4.618, 1.527, -5.956], [1.539, 1.527, -5.956], [1.539, 4.629, -5.956], [4.618, 4.629, -5.956], [1.539, 3.078, -4.879], [1.539, 6.18, -4.908], [1.539, -0.022, -4.907], [4.618, 3.078, -4.879], [4.618, 6.18, -4.908], [4.618, -0.022, -4.907], [3.079, 0.0, -3.81], [3.079, 3.079, -3.81], [3.079, 6.157, -3.81], [6.157, 0.0, -3.81], [6.157, 3.079, -3.81], [6.157, 6.157, -3.81], [3.079, 1.539, -2.721], [3.079, 4.618, -2.721], [3.079, 7.696, -2.721], [6.157, 1.539, -2.721], [6.157, 4.618, -2.721], [6.157, 7.696, -2.721], [4.618, 7.696, -1.633], [4.618, 1.539, -1.633], [4.618, 4.618, -1.633], [1.539, 7.696, -1.633], [1.539, 1.539, -1.633], [1.539, 4.618, -1.633], [4.618, 0.0, -0.544], [4.618, 3.079, -0.544], [4.618, 6.157, -0.544], [1.539, 0.0, -0.544], [1.539, 3.079, -0.544], [1.539, 6.157, -0.544], [0.0, 6.157, 0.544], [0.0, 0.0, 0.544], [0.0, 3.079, 0.544], [3.079, 6.157, 0.544], [3.079, 0.0, 0.544], [3.079, 3.079, 0.544], [0.0, 7.696, 1.633], [0.0, 1.539, 1.633], [0.0, 4.618, 1.633], [3.079, 7.696, 1.633], [3.079, 1.539, 1.633], [3.079, 4.618, 1.633], [1.539, 4.618, 2.721], [1.539, 7.696, 2.721], [1.539, 1.539, 2.721], [4.618, 4.618, 2.721], [4.618, 7.696, 2.721], [4.618, 1.539, 2.721], [1.539, 6.157, 3.81], [1.539, 0.0, 3.81], [1.539, 3.079, 3.81], [4.618, 6.157, 3.81], [4.618, 0.0, 3.81], [4.618, 3.079, 3.81], [3.078, 3.087, 4.904], [3.078, 6.141, 4.904], [3.079, 0.002, 4.89], [6.157, 3.087, 4.904], [6.157, 6.141, 4.904], [6.157, 0.002, 4.89], [3.078, 7.682, 5.97], [0.0, 1.546, 5.969], [3.079, 1.546, 5.969], [6.157, 7.681, 5.97], [3.079, 4.614, 6.041], [0.0, 4.614, 6.041], [1.539, 7.703, 7.044], [4.618, 7.703, 7.044], [4.618, 1.544, 7.049], [1.539, 1.544, 7.049], [4.618, 4.602, 7.154], [1.539, 4.602, 7.154], [4.618, 0.0, 8.086], [1.539, 9.236, 8.086], [1.539, 3.03, 8.222], [4.618, 3.03, 8.222], [1.539, 6.183, 8.225], [4.618, 6.183, 8.225], [6.157, 9.219, 9.188], [3.078, 9.219, 9.188], [3.078, 6.548, 9.254], [-0.0, 6.548, 9.254], [6.157, 2.85, 9.341], [3.079, 2.85, 9.341], [6.156, 7.902, 11.214], [3.078, 7.903, 11.214], [1.538, 1.112, 11.355], [4.617, 1.112, 11.355], [4.617, 5.504, 11.389], [1.538, 5.504, 11.389], [6.156, 3.373, 11.592], [3.078, 3.373, 11.592], [6.155, 0.981, 13.643], [3.077, 0.981, 13.643], [1.538, 7.924, 13.591], [4.616, 7.924, 13.591], [3.077, 5.62, 13.676], [6.156, 5.62, 13.676], [4.616, 3.293, 13.808], [1.538, 3.293, 13.808], [1.537, 5.635, 15.969], [1.537, 0.954, 15.967], [4.616, 5.635, 15.969], [4.616, 0.954, 15.967], [3.076, 7.919, 15.916], [3.076, 3.288, 16.022], [-0.002, 7.919, 15.916], [-0.002, 3.288, 16.022], [1.537, 3.292, 18.276], [1.537, 7.908, 18.232], [4.616, 3.292, 18.276], [4.616, 7.908, 18.232], [3.076, 5.596, 18.271], [3.076, 0.985, 18.272], [-0.002, 5.596, 18.271], [-0.002, 0.985, 18.272]]}}], "notes_on_the_results": {"notes": ["the search could add or remove atoms at the chemical potentials given, as if from a reservoir, and the interface energy includes what that gained; had the two crystals been their only source, with pure elements left over, the same cells would give 1.94 J/m², or less if those elements reacted in turn"]}, "run_times": ["structure search with the learned potential PET-MAD, 3 runs (112 to 152 atoms): 466 to 772 s each on 16 vCPUs (AMD EPYC, Intel Xeon).", "r²SCAN relaxation in our DFT code, 2 runs (112 to 152 atoms): 56 to 102 s each on 16 vCPUs (Intel Xeon).", "r²SCAN single point in our DFT code (112 atoms): 152 s on 16 vCPUs (Intel Xeon).", "r²SCAN single point in our DFT code (152 atoms): 129 s on 16 vCPUs (Intel Xeon)."]}